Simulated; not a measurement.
{"formula": "Cr2PSe6", "space_group": "P-31m", "property": "relaxed structure and formation energy", "method": {"name": "r²SCAN+rVV10", "program": "dft", "known_error": "On layered crystals in our tests, it missed measured formation enthalpies by 0.08 eV per atom and volumes by 1.9% on average. Its competing phases and elements may have used any of our builds. Put on one zero, their energies agreed within 0.13 meV per atom in nine of ten, but about one magnetic run in fifty ended in another state."}, "notes": ["A learned potential took the relaxation's first steps, and DFT finished it. No distortion of lower symmetry was looked for, except any that an order of spins or orbitals brings, so the crystal may be unstable against one.", "The hull is built from a list of measured and predicted phases of these elements, in the same method. Most of those were relaxed by a learned potential and then loosely by DFT, which in a few left the potential's cell as it was.", "In our tests the cohesive energies of 22 transition metals missed by 0.4 eV per atom on average, and a compound carries its elements' errors in proportion.", "The states at the Fermi level are averaged over about 0.1 eV.", "Our list of phases has no other structure of this formula, so none was compared.", "Without a U, r²SCAN+rVV10 can turn an insulating sulfide or selenide with moments into a metal, as r²SCAN did GaV₄S₈ in our tests, though most such metals had no gap in HSE06 either.", "r²SCAN+rVV10 can give a metal moments that are too large, or that the real one lacks, and can choose the wrong order."], "caution": "Some of these results are doubtful; see the notes after them.", "structure": {"cell": {"a": 6.166, "c": 5.702}, "sites": [["Cr", "2c", "1/3", "2/3", 0], ["P", "1a", 0, 0, 0], ["Se", "6k", 0.3243, 0, 0.2408]], "relaxed_in": "r²SCAN+rVV10", "before_relaxation": {"source": "a calculated one from the Alexandria database", "space_group": "P-31m", "cell": {"a": 6.155, "c": 6.079}, "sites": [["Cr", "2c", "1/3", "2/3", 0], ["P", "1a", 0, 0, 0], ["Se", "6k", 0.325, 0, 0.2301]]}}, "values": {"formation_energy_eV_per_atom": -0.463, "energy_above_hull_meV_per_atom": 52, "cohesive_energy_eV_per_atom": 3.49, "band_gap_eV": 0.0, "states_at_fermi_level_per_eV_per_atom": 0.42, "unenhanced_sommerfeld_coefficient_mJ_per_K2_per_mol_of_atoms": 1.0, "density_g_per_cm3": 5.38, "volume_Å3_per_atom": 20.86, "magnetic_order": "antiferromagnetic", "kind_of_order_is_decided_in_this_method": true, "net_moment_μB_per_formula_unit": 0.0, "dimensions_of_bonding": 2, "is_polar": false, "nearest_neighbours_Å": {"P–Se": 2.43, "Cr–Se": 2.5}, "neighbours": {"Cr": "6 Se at 2.50 Å [CrSe₆ octahedron, angles 86 to 93°]", "P": "6 Se at 2.43 Å", "Se": "1 P at 2.43 Å and 2 Cr at 2.50 Å"}, "shortest_distances_of_other_pairs_Å": {"Cr–Cr": 3.56}, "lowest_mixture_of_other_formulas": [{"formula": "CrPSe4", "space_group": "C2/m", "share_of_atoms": 0.667, "formation_energy_eV_per_atom": -0.424, "structure_is_by_analogy": true}, {"formula": "Cr2Se3", "space_group": "R-3", "share_of_atoms": 0.278, "formation_energy_eV_per_atom": -0.834, "structure_is_from": "the Materials Project"}, {"formula": "Se", "share_of_atoms": 0.056}], "energy_above_that_mixture_meV_per_atom": 52}, "notes_on_the_results": {"notes": ["Through its 6 Se, Cr shares edges with 3 Cr and 3 P. Through its 6 Se, P shares edges with 6 Cr.", "The strongest bonds, judged by their lengths, form layers, and the shortest contact between those is Se–Se at 3.57 Å.", "The formation energy is relative to antiferromagnetic bcc Cr, black P (measured enthalpies usually start from red P or else from white P, which lies higher) and trigonal Se.", "In its magnetic order, a distortion strains the crystal by up to 0.5% and shifts atoms by up to 0.07 Å, which is averaged out in the structure that is given."]}, "run_times": {"relaxation_and_ground_state": ["The learned potential PET-OMat, first guess at the structure, which DFT may not use (9 atoms): 13 s on 4 vCPUs (AMD EPYC).", "r²SCAN+rVV10 single point, 3 runs (9 atoms): from 8 s (7×7×7 k-mesh, light settings) to 10 s (5×5×5 k-mesh, spin-polarised, light settings) on 4 vCPUs (AMD EPYC), summing to 27 s.", "r²SCAN+rVV10 single point, 18 runs (spin-polarised, light settings): from 7 s (9 atoms, 7×7×7 k-mesh) to 64 s (36 atoms, 84 k-points) on 16 vCPUs (AMD EPYC), summing to 4.8 min.", "r²SCAN+rVV10 relaxation, 8 runs (spin-polarised): from 19 s (9 atoms, 252 k-points, 6 steps) to 3.6 min (36 atoms, 192 k-points, 4 steps) on 16 vCPUs, summing to 9.5 min.", "r²SCAN+rVV10 single point with band energies (36 atoms, 192 k-points, bands at 113 k-points, spin-polarised): 3.9 min on 16 vCPUs (AMD EPYC).", "Together these used 4.9 vCPU-hours."]}}